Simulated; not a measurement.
{"formula": "Ba5P8", "space_group": "C2/m", "property": "refractive index and optical absorption", "method": {"name": "r²SCAN+rVV10 by independent particles, moved to HSE06's gap, without excitons, local fields, phonons or spin–orbit coupling", "program": "dft", "known_error": "In our tests on 54 crystals with direct gaps over 1.2 eV, it missed the refractive index measured below the gap by 3% on average, while Abbe numbers were about a quarter too high, and absorption near the edge was often only half the measured."}, "notes": ["Local fields, which are strong in a molecule or a molecular ion, would lower the index most along its bonds, and can halve the birefringence.", "The onsets share the error of HSE06's gap. In our tests on 150 semiconductors to which it gave 1 to 4 eV, HSE06 missed the measured gap by 0.3 eV on average, and was up to about 1 eV too narrow in ionic ones.", "Coordinates of k are in the reciprocal axes of the conventional cell."], "caution": "The crystal's structure or ground state is in some doubt; see the notes after the results.", "values": {"refractive_index_at_long_wavelengths": 2.91, "electronic_permittivity": 8.49, "refractive_index_at_589_nm": 3.41, "refractive_index_at_589_nm_by_polarisation": {"along c": 3.51, "along b": 3.35, "perpendicular to the bc plane": 3.5}, "birefringence_at_long_wavelengths": 0.019, "birefringence_at_589_nm": 0.159, "abbe_number": null, "onset_of_direct_absorption_at_1_per_μm_eV": 1.68, "onset_above_band_gap_eV": 0.21, "onset_of_direct_absorption_at_10_per_μm_eV": 1.93, "direct_absorption_at_589_nm_per_μm": 21, "efficiency_of_an_ideal_solar_cell_0.5_μm_thick_by_direct_absorption_percent": 24.7}, "structure": {"cell": {"a": 7.588, "b": 12.985, "c": 8.203, "beta": 108.06}, "sites": [["Ba", "2a", 0, 0, 0], ["Ba", "4g", 0, 0.3225, 0], ["Ba", "4h", 0, 0.1645, 0.5], ["P", "4i", 0.3016, 0, 0.7364], ["P", "4i", 0.4481, 0, 0.3416], ["P", "8j", 0.216, 0.359, 0.7292]], "relaxed_in": "r²SCAN+rVV10", "starting_structure": "a guess, made by putting other elements into another crystal's structure, and relaxing or resizing it with learned potentials"}, "ground_state": {"method": "r²SCAN+rVV10", "program": "dft", "energy_above_hull_meV_per_atom": 89, "magnetic_order": "none"}, "notes_on_the_results": {"notes": ["Every transition is moved up by 0.46 eV, which makes the least direct gap 1.68 eV, as in HSE06. The band gap in HSE06 is 1.47 eV, and without phonons nothing is absorbed between the two.", "The transition across r²SCAN+rVV10's least direct gap, at the zone-boundary point k = (0.5, 0.5, −0.5), is weak: its Kane energy 2|p|²/m is 0.95 eV, as a mean over polarisations. The first transition at that point whose mean Kane energy is 1 eV or more lies 1.02 eV higher.", "Some polarisation reaches 1 per μm at 1.68 eV, and at 1.85 eV all of them do, a spread of 0.17 eV. The first polarisation lies nearly perpendicular to the bc plane and the last perpendicular to the ab plane, 82° apart.", "Up to 9 eV, the mean ε₂, smoothed by 0.1 eV, has peaks of 7.3 at 2.4 eV, 8.0 at 4.2 eV and 8.7 at 6.3 eV.", "Light of 589 nm lies above the direct gap, so the index there is the real part of a complex one, which we haven't tested and which can change fast with the wavelength. The mean index doesn't rise from 656 nm to 486, where it is 3.74 and 3.02, so it has no Abbe number.", "Sunlight (AM1.5G) offers 30.2 mA/cm² above the band gap of 1.47 eV, of which a film 500 nm thick on a mirror, with no reflection at its front, absorbs 23.1 by direct transitions. With only the radiative loss of a perfect absorber with that gap, a film's efficiency would be 24.7%.", "The remaining notes are on the crystal's structure and ground state.", "At its size, the gap in r²SCAN+rVV10 is typically 20 to 40% too narrow, by our tests, and can be under half the real one."]}, "run_times": {"this_property": ["HSE06 single point with band energies (13 atoms, 45 k-points, bands at 9 k-points): 22 s on 16 vCPUs (AMD EPYC).", "r²SCAN+rVV10 single point with independent-particle optics (13 atoms, 45 k-points, 138 bands, k·p interpolation between the k-points): 88 s on 4 vCPUs (AMD EPYC).", "r²SCAN+rVV10 single point with independent-particle optics (13 atoms, 45 k-points, 1 k-point for the optics, 46 empty bands): 34 s on 4 vCPUs (AMD EPYC).", "Together these used 14 vCPU-minutes."]}}